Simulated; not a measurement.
{"formula": "YMg3Ga2", "space_group": "Immm", "property": "relaxed structure and formation energy", "method": {"name": "r²SCAN", "program": "dft", "known_error": "On alloys and other crystals with few anions or none in our tests, it missed measured formation enthalpies by 0.05 eV per atom and volumes by 1.5% on average. Its competing phases and elements may have used any of our builds. Put on one zero, their energies agreed within 0.13 meV per atom in nine of ten, but about one magnetic run in fifty ended in another state."}, "notes": ["A learned potential took the relaxation's first steps, and DFT finished it. No distortion of lower symmetry was looked for, except any that an order of spins or orbitals brings, so the crystal may be unstable against one.", "The hull is built from a list of measured and predicted phases of these elements, in the same method. Most of those were relaxed by a learned potential and then loosely by DFT, which in a few left the potential's cell as it was.", "In our tests the cohesive energies of 22 transition metals missed by 0.4 eV per atom on average, and a compound carries its elements' errors in proportion.", "The states at the Fermi level are averaged over about 0.1 eV.", "A label such as Mg1 counts that element's sites, in the structure's order.", "The formation energy is relative to hcp Y (ferromagnetic in r²SCAN, unlike the real metal; the moments lower that metal by about 40 meV per Y atom), hcp Mg and α-Ga.", "Our list of phases has no other structure of this formula, so none was compared."], "values": {"formation_energy_eV_per_atom": -0.345, "energy_above_hull_meV_per_atom": 41, "cohesive_energy_eV_per_atom": 2.83, "band_gap_eV": 0.0, "states_at_fermi_level_per_eV_per_atom": 0.38, "unenhanced_sommerfeld_coefficient_mJ_per_K2_per_mol_of_atoms": 0.89, "density_g_per_cm3": 3.84, "volume_Å3_per_atom": 21.74, "magnetic_order": "none", "dimensions_of_bonding": 3, "is_polar": false, "nearest_neighbours_Å": {"Ga–Ga": 2.47, "Mg–Ga": 2.71, "Y–Ga": 3.1}, "neighbours": {"Y": "6 Ga (4 at 3.10 and 2 at 3.21 Å), 8 Mg (2 at 3.29, 2 at 3.32 and 4 at 3.43 Å) and 1 Y at 3.57 Å", "Mg1": "4 Ga (2 at 2.71 and 2 at 3.21 Å), 5 Mg (1 at 2.85 and 4 at 3.24 Å) and 2 Y at 3.32 Å", "Mg2": "4 Ga (1 at 2.71, 2 at 2.81 and 1 at 3.10 Å), 5 Mg (2 at 3.24, 2 at 3.29 and 1 at 3.33 Å) and 3 Y (1 at 3.29 and 2 at 3.43 Å)", "Ga1": "1 Ga at 2.47 Å, 4 Mg at 2.71 Å and 4 Y at 3.10 Å", "Ga2": "8 Mg (4 at 2.81, 2 at 3.10 and 2 at 3.21 Å) and 2 Y at 3.21 Å"}, "lowest_mixture_of_other_formulas": [{"formula": "YGa2", "space_group": "P6/mmm", "share_of_atoms": 0.5, "formation_energy_eV_per_atom": -0.773, "structure_is_from": "the Materials Project"}, {"formula": "Mg", "share_of_atoms": 0.5}], "energy_above_that_mixture_meV_per_atom": 41}, "structure": {"cell": {"a": 4.421, "b": 8.455, "c": 13.958}, "sites": [["Y", "4i", 0, 0, 0.1277], ["Mg", "4g", 0, 0.3313, 0], ["Mg", "8l", 0, 0.1968, 0.3309], ["Ga", "4h", 0, 0.3538, 0.5], ["Ga", "4j", 0.5, 0, 0.2941]], "relaxed_in": "r²SCAN", "before_relaxation": {"source": "a calculated one from the Alexandria database", "space_group": "Immm", "cell": {"a": 4.44, "b": 8.524, "c": 14.017}, "sites": [["Y", "4i", 0, 0, 0.128], ["Mg", "4g", 0, 0.3325, 0], ["Mg", "8l", 0, 0.197, 0.3311], ["Ga", "4h", 0, 0.3536, 0.5], ["Ga", "4j", 0.5, 0, 0.2916]]}}, "notes_on_the_results": {"notes": ["The relaxed crystal is itself among the listed phases, one from Alexandria.", "No lower state came from starting with parallel or opposed spins."]}, "run_times": {"relaxation_and_ground_state": ["The learned potential PET-MAD, first guess at the structure, which DFT may not use (12 atoms): 6 s on 4 vCPUs (AMD EPYC).", "r²SCAN single point, 7 runs (12 atoms): from 9 s (144 k-points, light settings) to 82 s (135 k-points, spin-polarised, light settings) on 4 vCPUs (AMD EPYC), summing to 3.0 min.", "r²SCAN single point, 5 runs: from 8 s (12 atoms, 432 k-points) to 24 s (24 atoms, 72 k-points, spin-polarised, light settings) on 16 vCPUs (AMD EPYC), summing to 81 s.", "r²SCAN relaxation (12 atoms, 144 k-points, 5 steps): 9 s on 16 vCPUs (AMD EPYC).", "r²SCAN single point with band energies (12 atoms, 189 k-points, bands at 161 k-points): 14 s on 16 vCPUs (AMD EPYC).", "Together these used 40 vCPU-minutes."]}}